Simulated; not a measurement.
{"formula": "C16H23NO8", "space_group": "P1", "property": "effective masses", "method": {"name": "r²SCAN+rVV10 without spin–orbit coupling or phonons, as the bare bands' conductivity masses, averaged over each edge's carriers at 300 K", "program": "The DFT code and BoltzTraP2 26.3.1"}, "notes": ["A carrier's mass is the harmonic mean over directions.", "The distance to the next band is the least at one k-point, among the states within 0.1 eV of the edge.", "A density-of-states mass gives the effective density of states at 300 K, and can lie under the conductivity mass where a band isn't parabolic.", "Values are capped at 50 mₑ. A heavier mass is only rough, and the interpolation's noise can make it far too light.", "Coordinates of k are in the reciprocal axes of the conventional cell.", "The remaining notes are on the crystal's structure and ground state.", "In a crystal of molecules, the gap in r²SCAN+rVV10 was typically 35 to 45% narrower than by G₀W₀ in our tests."], "caution": "Some of these results are doubtful; see the notes after them.", "structure": {"cell": {"a": 5.34, "b": 8.206, "c": 9.624, "alpha": 80.87, "beta": 85.3, "gamma": 76.67}, "sites": [["C", "1a", 0, 0, 0], ["C", "1a", 0.0121, 0.1674, 0.0446], ["C", "1a", 0.0439, 0.4298, 0.4235], ["C", "1a", 0.1812, 0.0886, 0.7601], ["C", "1a", 0.195, 0.2581, 0.8019], ["C", "1a", 0.2268, 0.24, 0.9601], ["C", "1a", 0.3854, 0.7144, 0.6486], ["C", "1a", 0.468, 0.7443, 0.3328], ["C", "1a", 0.4738, 0.8711, 0.4268], ["C", "1a", 0.4957, 0.6329, 0.7866], ["C", "1a", 0.6391, 0.724, 0.2252], ["C", "1a", 0.6586, 0.9848, 0.3687], ["C", "1a", 0.7315, 0.0667, 0.4844], ["C", "1a", 0.837, 0.3356, 0.4712], ["C", "1a", 0.8522, 0.8173, 0.192], ["C", "1a", 0.9636, 0.0183, 0.8432], ["H", "1a", 0.0352, 0.7287, 0.1734], ["H", "1a", 0.0411, 0.1498, 0.1577], ["H", "1a", 0.0182, 0.3524, 0.7731], ["H", "1a", 0.098, 0.4253, 0.3121], ["H", "1a", 0.1556, 0.0999, 0.647], ["H", "1a", 0.1794, 0.9059, 0.0262], ["H", "1a", 0.216, 0.3693, 0.4823], ["H", "1a", 0.2299, 0.3617, 0.9913], ["H", "1a", 0.2788, 0.9474, 0.4405], ["H", "1a", 0.3272, 0.667, 0.3581], ["H", "1a", 0.3655, -0.0015, 0.7813], ["H", "1a", 0.3538, 0.3051, 0.7427], ["H", "1a", 0.3419, 0.6355, 0.8684], ["H", "1a", 0.4127, 0.1551, 0.9866], ["H", "1a", 0.5634, 0.0815, 0.2855], ["H", "1a", 0.5599, 0.1342, 0.5376], ["H", "1a", 0.6449, 0.6921, 0.8126], ["H", "1a", 0.5849, 0.5008, 0.778], ["H", "1a", 0.7782, 0.1059, 0.8195], ["H", "1a", 0.8442, 0.9703, 0.56], ["H", "1a", 0.8256, 0.2555, 0.0261], ["H", "1a", 0.9547, 0.896, 0.8147], ["H", "1a", 0.9819, 0.559, 0.4463], ["O", "1a", 0.1696, 0.7222, 0.6145], ["O", "1a", 0.4555, 0.5258, 0.1494], ["O", "1a", 0.5604, 0.782, 0.5625], ["O", "1a", 0.6462, 0.3856, 0.543], ["O", "1a", 0.7874, 0.9351, 0.0726], ["O", "1a", 0.8198, 0.5679, 0.0509], ["O", "1a", 0.8906, 0.8889, 0.3107], ["O", "1a", 0.8914, 0.1828, 0.4263], ["N", "1a", 0.6367, 0.597, 0.1357]], "relaxed_in": "r²SCAN+rVV10", "starting_structure": "a measured one from the Crystallography Open Database"}, "values": {"electron_mass_mₑ": 20, "electron_masses_by_direction_mₑ": {"along a": 7.3, "at 6° from c": "over 50", "at 3° from the normal to the ac plane": "over 50"}, "electron_density_of_states_mass_mₑ": 13, "effective_density_of_conduction_states_at_300_K_per_cm3": 1.2e+21, "conduction_bottom_at": "zone-boundary point k = (0.5, 0.5, 0.5)", "distance_to_the_next_conduction_band_eV": 2.63, "hole_mass_mₑ": "over 50", "hole_masses_by_direction_mₑ": {"at 12° from [011]": "over 50", "at 19° from [11−1]": "over 50", "at 12° from the normal to the bc plane": "over 50"}, "hole_density_of_states_mass_mₑ": 21, "effective_density_of_valence_states_at_300_K_per_cm3": 2.3e+21, "valence_top_at": "near k = (0.12, 0, −0.25)", "distance_to_the_next_valence_band_eV": 0.15}, "ground_state": {"method": "r²SCAN+rVV10", "program": "dft", "energy_above_hull_meV_per_atom": 260, "magnetic_order": "none"}, "notes_on_the_results": {"notes": ["Electrons, whose edge lies at the zone-boundary point k = (0.5, 0.5, 0.5): 7.32 mₑ along a, 82 at 6° from c and 690 at 3° from the normal to the ac plane, with a harmonic mean of 20.0. Their density-of-states mass, with all bands and valleys, is 13.3 mₑ. At the edge's own wavevector, the next band lies 2.69 eV higher. Among the states within 0.1 eV of the edge, that vertical distance falls to about 2.63 eV.", "Holes, whose edge lies at a point near k = (0.12, 0, −0.25): 50 mₑ at 12° from [011], 61 at 19° from [11−1] and 260 at 12° from the normal to the bc plane, with a harmonic mean of 74. Their density-of-states mass, with all bands and valleys, is 20.5 mₑ. At the edge's own wavevector, the next band lies 0.26 eV lower. Among the states within 0.1 eV of the edge, that vertical distance falls to about 0.15 eV.", "HSE06 puts the valence top at zone-boundary point k = (0, 0, 0.5), so the holes' masses may differ from these.", "The remaining notes are on the crystal's structure and ground state.", "The crystal's relaxation moved far from the starting structure.", "Its volume ends 6% smaller than in the measured structure from which it began. The calculation leaves out thermal and zero-point expansion."], "on_the_method": {"known_error": "We have no test on crystals of molecules or on bands as narrow as its electrons' and holes', whose masses depend strongly on the functional, and whose real carriers often hop as small polarons."}}, "run_times": {"this_property": ["r²SCAN+rVV10 single point with band energies, 5 runs (48 atoms, 24 k-points): from 7 s (bands at 2 k-points) to 65 s (bands at 320 k-points) on 16 vCPUs (AMD EPYC), summing to 3.0 min.", "BoltzTraP2, band interpolation and Boltzmann transport (48 atoms, 5 bands, 188 irreducible k-points): 4 s on 4 vCPUs (AMD EPYC).", "Together these used 47 vCPU-minutes."]}}